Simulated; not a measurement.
{"formula": "Mg6GaSn", "space_group": "P4/mmm", "property": "optical response and colour of a metal", "method": {"name": "r²SCAN", "program": "dft", "known_error": "In our tests on 21 metals, its reflectance near 633 nm missed the measured one by 4 percentage points in the median, but by 19 to 28 in copper, TiN and AuAl₂, and in an earlier test by 38 in VN."}, "notes": ["The spectrum is that of independent particles, without local fields or spin–orbit coupling. The free electrons' damping isn't calculated, but taken as 0.1 eV. The transitions between bands are smeared by 0.1 eV, and their lifetimes, which would smooth peaks and dips, are left out.", "A reflectance is a flat surface's at normal incidence, and the colour is that of its mirror reflection in daylight. They and ε are means over polarisations. The film is free-standing and has that mean ε, and the sunlight is AM1.5G. The sphere is far smaller than the wavelength, and a value for a range is a mean over photon energy. The dip is the lowest clear local minimum from 390 to 750 nm, and its place is only rough.", "The lowest plasmon is taken as the first energy at which ε₁ rises through zero with an ε₂ under 2, or under 5 if that zero is sharp. The strongest peak of energy loss can lie far higher. Over 8 eV ε₁ often grazes zero, so the plasmon can be many eV wide, and another zero could have counted. Its energy hasn't been tested against measurement."], "values": {"unscreened_plasma_energy_of_free_electrons_eV": 7.11, "least_unscreened_plasma_energy_over_polarisations_eV": 7.0, "polarisation_of_plasmon_and_onset": "none, as they are those of the mean ε", "lowest_plasmon_eV": 12.33, "interband_onset_eV": null, "reflectance_percent": {"450 nm": 76, "550 nm": 78, "633 nm": 77, "650 nm": 75}, "permittivity_at_633_nm": {"ε1": -27, "ε2": 36}, "dip_in_reflectance": {"wavelength_nm": 480, "reflectance_percent": 75}, "interband_ε2": {"0.5 eV": 36, "0.75 eV": 20, "1 eV": 25, "1.25 eV": 47, "1.5 eV": 32, "2 eV": 32, "3 eV": 11, "5 eV": 1.6}, "plasmonic_quality_−ε1/ε2_at_633_nm": 0.74, "colour_CIELAB": {"L*": 91, "a*": 0, "b*": 1, "C*": 1}, "sunlight_absorbed_by_an_opaque_piece_percent": 24, "daylight_through_a_10_nm_film_percent": 14, "width_of_hyperbolic_range_eV": 0.0, "absorption_of_a_small_sphere_in_water_um2_per_um3": {"400 to 700 nm": 8.0, "700 to 1350 nm": 3.4}, "mean_interband_ε2_from_800_to_2500_nm": 31}, "structure": {"cell": {"a": 4.39, "c": 8.792}, "sites": [["Mg", "1a", 0, 0, 0], ["Mg", "1b", 0, 0, 0.5], ["Mg", "4i", 0, 0.5, 0.2399], ["Ga", "1c", 0.5, 0.5, 0], ["Sn", "1d", 0.5, 0.5, 0.5]], "relaxed_in": "r²SCAN", "starting_structure": "a calculated one from the Alexandria database"}, "ground_state": {"method": "r²SCAN", "program": "dft", "energy_above_hull_meV_per_atom": 48, "magnetic_order": "none"}, "notes_on_the_results": {"notes": ["The free electrons' plasma energy is 7.11 eV (7.2 across c and 7.0 along c). With the transitions between bands, the lowest plasmon lies at 12.33 eV, where the mean ε₁ rises through zero and ε₂, with the free electrons' part, is 0.09.", "Up to 8 eV, the mean ε₂ of the transitions between bands has a local peak of 47 at 1.3 eV. It is already over 1 at 0.3 eV, the lowest energy that is looked at, so no onset is given. A clear window, in which it stays under 1 just above the plasmon, is looked for only where the plasmon lies under 5 eV.", "At 633 nm, depending on the polarisation, it reflects 76% across c and 79% along c, a contrast of 4 points by the unrounded values.", "Between 0.5 and 5 eV, a small sphere of it in water absorbs with its most prominent peak at 1.56 eV, where its cross-section for each volume is 4.9 μm² per μm³ and ε is −5.4 + 30i for the polarisation that absorbs most. By 5 eV that cross-section has risen further, to 101. The sphere's plasmon needs ε₁ near −3.5 and a small ε₂."]}, "run_times": {"this_property": ["r²SCAN single point with independent-particle optics (8 atoms, 384 k-points, 192-point k-mesh for the optics, 96 bands, k·p interpolation between the k-points): 66 s on 4 vCPUs (AMD EPYC)."]}}